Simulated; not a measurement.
{"formula": "Mn(AsF6)2", "space_group": "I-42d", "property": "band gap and magnetic moments under pressure", "method": {"name": "r²SCAN+U (U = 1.7 eV on Mn), from cells of slightly less and more volume with the shape and atoms relaxed, at 0 K", "program": "dft", "known_error": "In our tests of r²SCAN on nine mostly stiff crystals without moments, the gap's dE/d ln V was on average 1.0 eV from the measured one and its dE/dP 7 meV per GPa, though a soft crystal's error per GPa can be many times that, and those tests say nothing of a magnet's slopes."}, "notes": ["The remaining notes are on the crystal's structure and ground state.", "In our tests on five chlorides and bromides, the gap in r²SCAN with a U was up to 1.5 eV too narrow. We have tested no fluoride, whose gap may be several eV too narrow.", "r²SCAN+U can choose the wrong magnetic order, or give one to a crystal that really has none."], "caution": "The crystal's structure or ground state is in some doubt; see the notes after the results.", "values": {"gap_slope_with_pressure_meV_per_GPa": -134, "gap_slope_with_log_volume_eV": 2.67, "least_direct_gap_slope_with_log_volume_eV": 2.67, "log_moment_slope_with_log_volume": 0.0, "hydrostatic_bulk_modulus_GPa": 19.9}, "structure": {"cell": {"a": 7.496, "c": 15.316}, "sites": [["Mn", "4a", 0, 0, 0], ["As", "8c", 0, 0, 0.2185], ["F", "16e", 0.0405, 0.1514, 0.8672], ["F", "16e", 0.0445, 0.1605, 0.7068], ["F", "16e", 0.0634, 0.2287, 0.2158]], "relaxed_in": "r²SCAN+U (U = 1.7 eV on Mn)", "starting_structure": "a measured one from the Crystallography Open Database"}, "ground_state": {"method": "r²SCAN+U", "program": "dft", "energy_above_hull_meV_per_atom": 0, "band_gap_eV": 4.76, "magnetic_order": "antiferromagnetic", "kind_of_order_is_decided_in_this_method": false}, "notes_on_the_results": {"notes": ["With 2% less and more volume (steps of 0.02 in ln V), and the shape and atoms relaxed, in the same magnetic order, the pressure changes by +0.43 and −0.37 GPa, which is a bulk modulus of 19.9 GPa. Each 1% of volume changes a by 0.35% and c by 0.29%.", "The r²SCAN+U gap changes by −53 meV when squeezed and by +54 meV when stretched, so dE/d ln V is 2.67 eV and dE/dP is −133.8 meV per GPa.", "The gap stays direct, so the least direct gap has nearly the same slope.", "The integral of the spin density's size, which is 0.33 μB per atom, changes by 0.00% when squeezed and by 0.00% when stretched, so d ln m/d ln V is 0.00.", "The remaining notes are on the crystal's structure and ground state.", "The magnetic order is undecided, since the lowest states are too close to rank with confidence.", "The gap depends on the order: in r²SCAN+U and on the same k-points, another state, with a net moment of 5.0 μB per formula unit, has a gap that is 0.16 eV narrower."]}, "run_times": {"this_property": ["r²SCAN+U relaxation in a fixed cell, 5 runs (30 atoms, 5×5×5 k-mesh, spin-polarised): from 52 s (1 step) to 1.9 min (6 steps) on 16 vCPUs, summing to 6.7 min.", "r²SCAN+U single point with band energies, 3 runs (30 atoms, 5×5×5 k-mesh, bands at 37 k-points, spin-polarised): 38 to 63 s each on 16 vCPUs (AMD EPYC), summing to 2.6 min.", "Together these used 2.5 vCPU-hours."]}}